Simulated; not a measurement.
{"guest": "I", "face": "NbSi₂(10-12)", "about": "I in place of Nb, from the face inwards. That bears on whether it gathers at the face of a growing film of NbSi2, or is buried in it. The face was cut from the crystal with a = 4.81, c = 6.61 Å, with Si outermost.", "method": "Plane-wave PAW DFT in VASP 6.6.1, with its usual datasets at 450 eV. rev-vdW-DF2 made the structures, from the proposals of the learned potential PET-MAD. RPBE, BEEF-vdW and r²SCAN+rVV10 are single points on those, with all lengths scaled to each one's own lattice. The face is an ideal one, in a small cell with no other defect, and energies are electronic unless they say otherwise. The slab is Nb24Si52, 10.2 Å thick with its lowest 24 atoms held, in a cell of 1.02 nm² by 23.9 Å. Its k-mesh is 2×2 shifted for structures and 4×3 shifted for energies, which are extrapolated from a Gaussian smearing of 0.2 eV, and have a dipole correction. The slab's runs have no spin, and each state was tested for a magnet from one start in rev-vdW-DF2. As the clean slab relaxed, an atom moved by 0.39 Å from the ideal cut. Against rev-vdW-DF2's, lengths are +0.5% in RPBE, +0.0% in BEEF-vdW, -0.4% in r²SCAN+rVV10. The guest is counted from HI less ½ H2, in the gas, and the atom that it replaces from solid Nb, which needn't be in equilibrium with this compound.", "search": "One Nb atom was replaced in each of 4 of its planes. At each site, PET-MAD relaxed 32 starts up to 1.5 Å off the site, and DFT the lowest one or two that stayed within 2.4 Å of it and left the other atoms on theirs. Any structure in which whole planes of the film had slid was set aside, even if lower, since these values are for the unfaulted film. The guest may be lower between the atoms, on top of the face, or where a neighbour has filled the site, none of which is sought here, and nor is any barrier.", "known_errors": ["Our check against measurements, mostly quoted ones, had only lone atoms in pure metals, with no halogen and only two on a lattice site. It added the interstitials' zero-point energies. For the deepest H's energy against the enthalpy of solution in the bulk, in 14 cases (H), rev-vdW-DF2 was off by a mean 0.11 eV (24% of their mean size), and by 21% in the changes between them, which met our mark. The first figure is 42% in RPBE, 52% in BEEF-vdW and 23% in r²SCAN+rVV10. For the face's state against the deepest, beside the enthalpy of segregation, in 15 cases (C, S, Si and H), rev-vdW-DF2 was off by a mean 0.29 eV (23% of their mean size), and by 56% in the changes between them, which missed our mark. The first figure is 25% in RPBE, 25% in BEEF-vdW and 30% in r²SCAN+rVV10. Those on a lattice site were off by 0.70 eV (50%) and 0.75 eV (79%), against measurements that we had marked beforehand as weak.", "In random samples, the differences between a case's states and tops moved by a mean 0.01 eV (1% of their mean size) and at most 0.10 eV, in 174 cases, with two more k-points each way in rev-vdW-DF2. Lone atoms' formation energies then moved by a mean 0.01 eV (1% of their mean size) and at most 0.14 eV, in 171 cases. The Bader charges' grid wasn't tested.", "Our DFT code, a second code with its own datasets, differed on the energies between states and tops by a mean 0.02 eV (1% of their mean size) and at most 0.14 eV, in 122 cases, and in r²SCAN+rVV10 by a mean 0.02 eV (1% of their mean size) and at most 0.15 eV, in 122 cases. It didn't repeat the formation energies.", "On lattice sites, a larger slab moved those differences in rev-vdW-DF2 by a mean 0.11 eV (13% of their mean size) and at most 0.53 eV, in 18 cases, and the formation energies by a mean 0.09 eV (5% of their mean size) and at most 0.59 eV, in 20 cases.", "Between the atoms, a larger slab moved those differences in rev-vdW-DF2 by a mean 0.08 eV (4% of their mean size) and at most 0.37 eV, in 9 cases, and the formation energies by a mean 0.05 eV (4% of their mean size) and at most 0.20 eV, in 9 cases.", "With three times the starts, on the same potential, 1 of 119 states and 1 of 15 tops were new or over 0.05 eV lower."], "sites": [{"site_under_the_outermost_atoms_Å": 0.7, "the_guest_lies": "beside or over the vacancy, rather than in it", "formation_energy_eV": {"rev-vdW-DF2": 0.36, "RPBE": 0.96, "BEEF-vdW": 0.56, "r²SCAN+rVV10": 0.49, "range": "0.60 eV, 101% of their mean size", "signs": "agree"}, "energy_over_that_at_4.1_Å_eV": {"rev-vdW-DF2": -5.4, "RPBE": -5.61, "BEEF-vdW": -5.85, "r²SCAN+rVV10": -6.09, "range": "0.69 eV, 12% of their mean size", "signs": "agree"}, "in_rev-vdW-DF2": {"move_off_the_site_Å": 2.03, "height_over_the_clean_face's_outermost_atoms_Å": 0.97, "nearest_neighbours_Å": {"Si": [2.75], "Nb": [2.99]}, "bader_charge_e": -0.34, "largest_move_of_a_film_atom_Å": 1.38, "it_and_its_neighbours_Å": "I 0.00 0.00 0.97; Si 2.51 0.08 -0.14; Nb -1.05 -1.87 -1.11"}}, {"site_under_the_outermost_atoms_Å": 1.2, "the_guest_lies": "beside or over the vacancy, rather than in it", "formation_energy_eV": {"rev-vdW-DF2": 0.94, "RPBE": 1.67, "BEEF-vdW": 1.27, "r²SCAN+rVV10": 1.34, "range": "0.73 eV, 56% of their mean size", "signs": "agree"}, "energy_over_that_at_4.1_Å_eV": {"rev-vdW-DF2": -4.82, "RPBE": -4.91, "BEEF-vdW": -5.14, "r²SCAN+rVV10": -5.24, "range": "0.42 eV, 8% of their mean size", "signs": "agree"}, "in_rev-vdW-DF2": {"move_off_the_site_Å": 2.23, "height_over_the_clean_face's_outermost_atoms_Å": 0.66, "nearest_neighbours_Å": {"Si": [2.83, 3.31], "Nb": [2.93]}, "bader_charge_e": -0.33, "largest_move_of_a_film_atom_Å": 1.24, "it_and_its_neighbours_Å": "I 0.00 0.00 0.66; Si -2.57 0.19 -0.50; Nb 0.93 -1.79 -1.46; Si 3.18 -0.52 -0.09"}}, {"site_under_the_outermost_atoms_Å": 3.3, "outcome": "No minimum was found with the guest on that site. DFT's starts ended 4 with one of the film's atoms moved by over 1.5 Å."}, {"site_under_the_outermost_atoms_Å": 4.1, "the_guest_lies": "beside or over the vacancy, rather than in it", "formation_energy_eV": {"rev-vdW-DF2": 5.76, "RPBE": 6.57, "BEEF-vdW": 6.41, "r²SCAN+rVV10": 6.58, "range": "0.82 eV, 13% of their mean size", "signs": "agree"}, "in_rev-vdW-DF2": {"move_off_the_site_Å": 0.99, "height_over_the_clean_face's_outermost_atoms_Å": -3.26, "nearest_neighbours_Å": {"Si": [2.65, 2.74, 2.84, 2.97, 3.01, 3.22, 3.22], "Nb": [2.8, 2.92]}, "bader_charge_e": -0.36, "largest_move_of_a_film_atom_Å": 1.34, "it_and_its_neighbours_Å": "I 0.00 0.00 -3.26; Si 1.68 2.00 -2.83; Si -2.27 -1.52 -3.24; Nb 1.58 -0.56 -1.01; Si -0.87 0.32 -0.58; Nb -0.82 2.77 -3.73; Si 0.40 -2.64 -1.95; Si -2.21 0.90 -5.09; Si 0.36 -2.67 -5.03; Si 2.89 -1.42 -3.18"}}], "doubts": ["Some of these results are doubtful; see the notes after them."], "notes_on_the_results": {"doubts": ["The state at 0.7 Å has one of the film's atoms 1.4 Å off its site, so its energy includes that rearrangement.", "The state at 1.2 Å has one of the film's atoms 1.2 Å off its site, so its energy includes that rearrangement.", "The state at 4.1 Å has one of the film's atoms 1.3 Å off its site, so its energy includes that rearrangement."]}, "run_times": ["rev-vdW-DF2 single points on a crystal at several volumes in VASP, 2 runs (1 to 9 atoms): 382 to 774 s each on 16 vCPUs (AMD EPYC).", "RPBE single points on a crystal at several volumes in VASP, 2 runs (1 to 9 atoms): 25 to 153 s each on 16 vCPUs (AMD EPYC, Intel Xeon).", "BEEF-vdW single points on a crystal at several volumes in VASP, 2 runs (1 to 9 atoms): 380 to 795 s each on 16 vCPUs (AMD EPYC).", "r²SCAN+rVV10 single points on a crystal at several volumes in VASP, 2 runs (1 to 9 atoms): 96 to 637 s each on 16 vCPUs (AMD EPYC).", "a search with the learned potential PET-MAD, 5 runs (76 atoms): 61 to 170 s each on 16 vCPUs (AMD EPYC).", "rev-vdW-DF2 relaxation of a slab in VASP, with the learned potential PET-MAD choosing the steps, 11 runs (76 atoms): 673 to 4,865 s each on 16 vCPUs (AMD EPYC, Intel Xeon).", "rev-vdW-DF2 single point on a slab in VASP, with Bader's charges by critic2, 3 runs (76 atoms): 550 to 772 s each on 16 vCPUs (AMD EPYC, Intel Xeon).", "RPBE, BEEF-vdW and r²SCAN+rVV10 single points on a slab in VASP, 4 runs (76 atoms): 3,446 to 5,896 s each on 16 vCPUs (AMD EPYC).", "rev-vdW-DF2 test for spin in VASP, 4 runs (76 atoms): 903 to 1,300 s each on 16 vCPUs (AMD EPYC).", "rev-vdW-DF2 single point on a slab in VASP, with Bader's charges by critic2 (76 atoms): 312 s on 32 vCPUs (AMD EPYC).", "rev-vdW-DF2 relaxation of a molecule, and its single points in four functionals, in VASP, 2 runs (2 atoms): 132 to 291 s each on 16 vCPUs (AMD EPYC, Intel Xeon)."]}